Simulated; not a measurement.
{"material": "HfGe₂ on GaP(001)", "family": "semiconductors under one contact", "design": {"semiconductor": "GaP", "face": "(001)", "contact": "HfGe2"}, "name": "HfGe₂ on GaP(001)", "semiconductor": "GaP", "semiconductor_face": "(001)", "contact": "HfGe2", "contact_structure": "C49", "contact_space_group": "Cmcm", "spin": "none, so any magnetic order is left out", "terminating_element": null, "segregated_element": null, "method": "Periodic cells of alternating semiconductor and contact, each with two interfaces and its own orientation of the contact, which takes the strain. The learned potential PET-MAD chose each cell's endings and arrangement. Our DFT code then relaxed all but the semiconductor's middle in r²SCAN (PAW, 480 eV). A barrier joins r²SCAN's Fermi level to the bulk's HSE06 band edges through the electrostatic potential in that middle, with spin–orbit coupling in the valence edge. It and the interface energy are means of the cell's two interfaces. The interface energy is against the bulk semiconductor and the strained contact, whose strain energy is the learned potential's, at the chemical potentials given, which are in the middle of any range that is left free, and against the pure element for any added atoms. That with no reservoir has each cell at the potentials that favour it least, of those that the two crystals allow. A relaxation has settled once its forces are under 0.12 eV/Å and the next step promises under 0.03 eV, or once they are under 0.35 eV/Å and two steps have gained under 0.03 eV.", "check_against_measurements": {"summary": "The calculated electron barriers were compared with 84 published values, for cleanly laid metals and a few silicides on 16 semiconductors, and their difference between two semiconductors under one contact was 0.42 eV off (root mean square), or 0.38 eV without two partly finished cases. Diamond, SiC, GaN and ZnO were then set aside, as their barriers had been 0.6 to 1.2 eV off in separate checks of changing the contact, and on the other eleven it was 0.30 eV off, against 0.58 eV for predicting none, with barriers that were 0.16 eV too low on average, and nearly 0.4 eV on ZnS, ZnTe and CdTe. The difference between two contacts on one III–V crystal was worse than predicting none, and so was that between two nitrides or other such compounds on Si or Ge. On Ge, counting a later comparison, six of the seven contacts that were calculated under 0.35 eV measure 0.49 to 0.60. The ordered alloys, InAs, GaSb, AlSb, AlP, BP, BAs, BeTe, CdSe, the polar faces of CdS, compound contacts on any of these but Si and Ge, hole barriers, interface energies and the effect of changing the face are unchecked.", "properties": {"electron barrier": {"bar": "missed, with an error in a change of 0.42 eV, against a bar of 0.40 and 1.50 for predicting no change, once two partly finished cases are counted", "least_change_taken_as_resolved": "0.45 eV"}}, "failed": {"a barrier's change between two contacts on one III–V crystal": "an error in a change of 0.22 eV, against a bar of 0.40 and 0.17 for predicting no change", "a barrier's change between two nitrides or other such compounds on Si or Ge": "an error in a change of 0.36 eV, against a bar of 0.40 and 0.26 for predicting no change"}}, "notes": ["every interface is clean and at 0 K; the search lets the outer 3 to 4 Å of each crystal mix, which for a reactive metal can take up most or all of the contact, as that may be only 11 Å thick", "the search is short and can miss the lowest arrangement, and the barriers have no image lowering or band bending", "the k-mesh is shifted to leave out the zone's centre, so states at a band's very edge aren't sampled; a negative barrier means that the Fermi level lies in the band, and its size is rough", "VASP supplied the band edges' small steps from the k-mesh to the true extrema, and the spin–orbit shift"], "caution": "Some of these results are doubtful; see the notes after them.", "electron_barrier_eV": 0.97, "hole_barrier_eV": 1.26, "hse06_band_gap_eV": 2.23, "interface_energy_J_per_m2": 0.39, "interface_energy_with_no_reservoir_J_per_m2": 1.23, "values_are": "means over the cells", "cells_without_a_result": 0, "barrier_standard_error_eV": 0.31, "barrier_standard_error_is": "from the difference between a cell's two interfaces", "chemical_potentials_against_the_elements_eV": {"Ga": -0.53, "P": -0.53, "Hf": -0.72, "Ge": -0.36}, "cells": [{"contact_face": "(010)", "contact_strains_percent": [2.8, 1.7], "area_angstrom2": 59.4, "formula": "Ga32Ge32Hf20P36", "electron_barrier_eV": 1.08, "hole_barrier_eV": 1.15, "interface_energy_J_per_m2": 0.34, "rough_electron_barriers_at_the_semiconductors_upper_and_lower_faces_from_the_field_in_its_middle_eV": [1.78, 0.39], "k_mesh": [4, 4, 1], "largest_force_eV_per_angstrom": 0.109, "relaxation_settled": true, "thickest_mixed_layer_angstrom": 0.0, "contact_atoms": 52, "contact_atoms_over_3.6_angstrom_from_the_semiconductors": 40, "structure_from_the_learned_potential": {"lattice_angstrom": [[7.707, 0.0, 0.0], [0.0, 7.707, 0.0], [-0.002, -1.927, 39.394]], "species": ["Ge", "Ge", "Ge", "Ge", "Ge", "Ge", "Ge", "Ge", "Hf", "Hf", "Hf", "Hf", "P", "P", "P", "P", "Ga", "Ga", "Ga", "Ga", "P", "P", "P", "P", "Ga", "Ga", "Ga", "Ga", "P", "P", "P", "P", "Ga", "Ga", "Ga", "Ga", "P", "P", "P", "P", "Ga", "Ga", "Ga", "Ga", "P", "P", "P", "P", "Ga", "Ga", "Ga", "Ga", "P", "P", "P", "P", "Ga", "Ga", "Ga", "Ga", "P", "P", "P", "P", "Ga", "Ga", "Ga", "Ga", "P", "P", "P", "P", "Ga", "Ga", "Ga", "Ga", "P", "P", "P", "P", "Hf", "Hf", "Hf", "Hf", "Ge", "Ge", "Ge", "Ge", "Ge", "Ge", "Ge", "Ge", "Hf", "Hf", "Hf", "Hf", "Ge", "Ge", "Ge", "Ge", "Ge", "Ge", "Ge", "Ge", "Hf", "Hf", "Hf", "Hf", "Ge", "Ge", "Ge", "Ge", "Ge", "Ge", "Ge", "Ge", "Hf", "Hf", "Hf", "Hf"], "cartesian_positions_angstrom": [[0.001, 7.714, -13.468], [3.854, 7.714, -13.468], [0.001, 3.86, -13.468], [3.854, 3.86, -13.468], [1.926, 5.786, -13.447], [5.78, 5.786, -13.447], [5.78, 1.932, -13.447], [1.926, 1.932, -13.447], [5.781, 3.857, -11.388], [1.927, 3.857, -11.388], [5.781, 7.711, -11.388], [1.927, 7.711, -11.388], [3.854, 5.782, -10.399], [3.854, 1.928, -10.399], [0.0, 5.781, -10.399], [0.0, 1.928, -10.399], [5.78, 1.927, -8.846], [5.78, 5.78, -8.846], [1.927, 5.78, -8.846], [1.927, 1.927, -8.846], [5.782, -0.001, -7.488], [1.927, -0.001, -7.488], [5.782, 3.853, -7.488], [1.927, 3.853, -7.488], [3.855, 3.855, -6.108], [3.855, 0.001, -6.108], [0.001, 3.855, -6.107], [0.001, 0.001, -6.108], [3.854, 5.781, -4.769], [3.854, 1.927, -4.769], [0.0, 5.781, -4.769], [0.0, 1.927, -4.769], [5.781, 1.927, -3.406], [5.781, 5.781, -3.406], [1.927, 1.927, -3.406], [1.927, 5.781, -3.406], [5.781, 3.854, -2.044], [5.781, 0.0, -2.044], [1.927, 3.854, -2.044], [1.927, 0.0, -2.044], [0.0, 0.0, -0.681], [0.0, 3.854, -0.681], [3.854, 0.0, -0.681], [3.854, 3.854, -0.681], [0.0, 1.927, 0.681], [0.0, 5.781, 0.681], [3.854, 1.927, 0.681], [3.854, 5.781, 0.681], [1.927, 5.781, 2.044], [1.927, 1.927, 2.044], [5.781, 5.781, 2.044], [5.781, 1.927, 2.044], [1.927, 0.0, 3.406], [1.927, 3.854, 3.406], [5.781, 0.0, 3.406], [5.781, 3.854, 3.406], [3.854, 3.854, 4.769], [3.854, 0.0, 4.769], [7.708, 3.854, 4.769], [7.708, 0.0, 4.769], [3.854, 5.78, 6.123], [3.854, 1.926, 6.123], [7.706, 5.78, 6.123], [7.706, 1.926, 6.123], [5.781, 1.928, 7.502], [1.927, 1.928, 7.5], [5.781, 5.782, 7.502], [1.926, 5.782, 7.501], [1.926, 7.708, 8.853], [5.779, 7.708, 8.855], [1.926, 3.854, 8.854], [5.779, 3.854, 8.855], [0.0, 7.707, 10.229], [3.853, 3.854, 10.23], [3.853, 7.707, 10.23], [0.0, 3.854, 10.23], [7.704, 1.926, 11.607], [3.851, 1.926, 11.607], [3.851, 5.78, 11.607], [7.704, 5.78, 11.607], [1.922, 1.924, 13.459], [5.776, 1.924, 13.459], [5.776, 5.778, 13.459], [1.922, 5.778, 13.459], [3.849, 3.85, 13.938], [3.849, 7.704, 13.939], [7.702, 3.85, 13.939], [7.702, 7.704, 13.94], [1.923, 3.852, 15.761], [5.776, 3.852, 15.761], [1.923, 7.706, 15.761], [5.776, 7.706, 15.761], [7.702, 5.779, 16.448], [3.848, 5.779, 16.448], [3.848, 1.925, 16.448], [7.702, 1.925, 16.448], [5.775, 1.929, 18.567], [5.775, 5.783, 18.567], [1.922, 1.929, 18.567], [1.922, 5.783, 18.567], [3.85, 3.856, 18.583], [3.85, 0.002, 18.583], [7.704, 3.856, 18.583], [7.704, 0.002, 18.583], [5.774, 3.853, 20.715], [5.774, 7.707, 20.714], [1.921, 3.853, 20.715], [1.921, 7.707, 20.714], [3.849, 1.926, 21.376], [3.849, 5.78, 21.376], [7.703, 1.926, 21.376], [7.703, 5.78, 21.376], [5.778, 1.93, 23.11], [5.778, 5.783, 23.11], [1.924, 1.93, 23.11], [1.924, 5.783, 23.11], [3.85, 7.71, 23.79], [3.85, 3.856, 23.79], [7.704, 7.71, 23.79], [7.704, 3.856, 23.79]]}, "structure_relaxed_in_r2scan": {"lattice_angstrom": [[7.707, 0.0, 0.0], [0.0, 7.707, 0.0], [-0.001, -1.926, 39.434]], "species": ["Ge", "Ge", "Ge", "Ge", "Ge", "Ge", "Ge", "Ge", "Hf", "Hf", "Hf", "Hf", "P", "P", "P", "P", "Ga", "Ga", "Ga", "Ga", "P", "P", "P", "P", "Ga", "Ga", "Ga", "Ga", "P", "P", "P", "P", "Ga", "Ga", "Ga", "Ga", "P", "P", "P", "P", "Ga", "Ga", "Ga", "Ga", "P", "P", "P", "P", "Ga", "Ga", "Ga", "Ga", "P", "P", "P", "P", "Ga", "Ga", "Ga", "Ga", "P", "P", "P", "P", "Ga", "Ga", "Ga", "Ga", "P", "P", "P", "P", "Ga", "Ga", "Ga", "Ga", "P", "P", "P", "P", "Hf", "Hf", "Hf", "Hf", "Ge", "Ge", "Ge", "Ge", "Ge", "Ge", "Ge", "Ge", "Hf", "Hf", "Hf", "Hf", "Ge", "Ge", "Ge", "Ge", "Ge", "Ge", "Ge", "Ge", "Hf", "Hf", "Hf", "Hf", "Ge", "Ge", "Ge", "Ge", "Ge", "Ge", "Ge", "Ge", "Hf", "Hf", "Hf", "Hf"], "cartesian_positions_angstrom": [[-0.002, 7.709, -13.494], [3.851, 7.709, -13.494], [-0.002, 3.856, -13.494], [3.851, 3.856, -13.494], [1.924, 5.782, -13.487], [5.778, 5.782, -13.487], [5.778, 1.928, -13.487], [1.924, 1.928, -13.487], [5.778, 3.855, -11.442], [1.924, 3.855, -11.442], [5.778, 7.709, -11.442], [1.924, 7.709, -11.442], [3.851, 5.781, -10.435], [3.851, 1.927, -10.435], [-0.003, 5.781, -10.435], [-0.003, 1.927, -10.435], [5.778, 1.926, -8.871], [5.778, 5.78, -8.871], [1.924, 5.78, -8.871], [1.924, 1.926, -8.871], [5.78, -0.001, -7.499], [1.926, -0.001, -7.499], [5.78, 3.853, -7.499], [1.926, 3.853, -7.499], [3.853, 3.854, -6.124], [3.853, -0.0, -6.123], [-0.001, 3.854, -6.123], [-0.001, -0.0, -6.123], [3.854, 5.781, -4.769], [3.854, 1.927, -4.769], [0.0, 5.781, -4.769], [0.0, 1.927, -4.769], [5.781, 1.927, -3.406], [5.781, 5.781, -3.406], [1.927, 1.927, -3.406], [1.927, 5.781, -3.406], [5.781, 3.854, -2.044], [5.781, 0.0, -2.044], [1.927, 3.854, -2.044], [1.927, 0.0, -2.044], [0.0, 0.0, -0.681], [0.0, 3.854, -0.681], [3.854, 0.0, -0.681], [3.854, 3.854, -0.681], [0.0, 1.927, 0.681], [0.0, 5.781, 0.681], [3.854, 1.927, 0.681], [3.854, 5.781, 0.681], [1.927, 5.781, 2.044], [1.927, 1.927, 2.044], [5.781, 5.781, 2.044], [5.781, 1.927, 2.044], [1.927, 0.0, 3.406], [1.927, 3.854, 3.406], [5.781, 0.0, 3.406], [5.781, 3.854, 3.406], [3.854, 3.854, 4.769], [3.854, 0.0, 4.769], [7.708, 3.854, 4.769], [7.708, 0.0, 4.769], [3.853, 5.781, 6.126], [3.853, 1.927, 6.126], [7.707, 5.781, 6.126], [7.707, 1.927, 6.126], [5.78, 1.927, 7.502], [1.926, 1.927, 7.502], [5.78, 5.781, 7.502], [1.926, 5.781, 7.502], [1.925, 7.708, 8.86], [5.779, 7.708, 8.86], [1.925, 3.854, 8.86], [5.779, 3.854, 8.86], [-0.002, 7.707, 10.236], [3.852, 3.854, 10.236], [3.852, 7.707, 10.236], [-0.002, 3.854, 10.236], [7.704, 1.927, 11.612], [3.85, 1.927, 11.612], [3.85, 5.78, 11.612], [7.704, 5.78, 11.612], [1.923, 1.925, 13.44], [5.777, 1.925, 13.44], [5.777, 5.779, 13.44], [1.923, 5.779, 13.44], [3.85, 3.852, 13.958], [3.85, 7.706, 13.958], [7.703, 3.852, 13.959], [7.703, 7.706, 13.959], [1.923, 3.852, 15.812], [5.777, 3.852, 15.812], [1.923, 7.706, 15.812], [5.777, 7.706, 15.812], [7.704, 5.78, 16.406], [3.85, 5.779, 16.406], [3.85, 1.926, 16.406], [7.704, 1.926, 16.406], [5.776, 1.926, 18.575], [5.776, 5.78, 18.575], [1.923, 1.926, 18.575], [1.923, 5.78, 18.575], [3.849, 3.853, 18.572], [3.849, -0.0, 18.572], [7.703, 3.853, 18.572], [7.703, -0.0, 18.572], [5.776, 3.854, 20.709], [5.776, 7.707, 20.709], [1.923, 3.854, 20.709], [1.923, 7.707, 20.709], [3.85, 1.926, 21.362], [3.85, 5.78, 21.362], [7.703, 1.926, 21.362], [7.703, 5.78, 21.362], [5.776, 1.929, 23.13], [5.776, 5.783, 23.13], [1.923, 1.929, 23.13], [1.923, 5.783, 23.13], [3.85, 7.709, 23.792], [3.85, 3.856, 23.792], [7.703, 7.709, 23.792], [7.703, 3.856, 23.792]]}}, {"contact_face": "(010)", "contact_strains_percent": [2.8, 1.7], "area_angstrom2": 74.3, "formula": "Ga40Ge30Hf22P46", "electron_barrier_eV": 1.16, "hole_barrier_eV": 1.07, "interface_energy_J_per_m2": 0.35, "rough_electron_barriers_at_the_semiconductors_upper_and_lower_faces_from_the_field_in_its_middle_eV": [1.73, 0.6], "depth_of_the_deepest_atom_whose_bonding_differs_from_the_bulks_angstrom": 4.1, "k_mesh": [4, 4, 1], "largest_force_eV_per_angstrom": 0.091, "relaxation_settled": true, "thickest_mixed_layer_angstrom": 2.2, "contact_atoms": 52, "contact_atoms_over_3.6_angstrom_from_the_semiconductors": 22, "structure_from_the_learned_potential": {"lattice_angstrom": [[3.854, 7.707, 0.0], [-7.707, 3.854, 0.0], [4.094, -0.999, 36.571]], "species": ["Ge", "Ge", "Ge", "Ge", "Ge", "Ge", "Ge", "Ge", "Ge", "Ge", "Hf", "Hf", "Hf", "Hf", "Hf", "P", "P", "P", "P", "P", "Hf", "Ga", "Ga", "Ga", "Ga", "Ga", "P", "P", "P", "P", "P", "Ga", "Ga", "Ga", "Ga", "Ga", "P", "P", "P", "P", "P", "Ga", "Ga", "Ga", "Ga", "Ga", "P", "P", "P", "P", "P", "Ga", "Ga", "Ga", "Ga", "Ga", "P", "P", "P", "P", "P", "Ga", "Ga", "Ga", "Ga", "Ga", "P", "P", "P", "P", "P", "Ga", "Ga", "Ga", "Ga", "Ga", "P", "P", "P", "P", "P", "Ga", "Ga", "Ga", "Ga", "Ga", "P", "P", "P", "P", "P", "Ga", "Ga", "Ga", "Ga", "Hf", "Ga", "P", "P", "P", "P", "P", "P", "Hf", "Hf", "Hf", "Hf", "Hf", "Ge", "Ge", "Ge", "Ge", "Ge", "Ge", "Ge", "Ge", "Ge", "Ge", "Hf", "Hf", "Hf", "Hf", "Hf", "Ge", "Ge", "Ge", "Ge", "Ge", "Ge", "Ge", "Ge", "Ge", "Ge", "Hf", "Hf", "Hf", "Hf", "Hf"], "cartesian_positions_angstrom": [[0.596, 1.616, -13.895], [-4.391, 5.103, -13.874], [-3.644, 10.484, -13.865], [-4.774, 2.404, -13.863], [-2.095, 1.993, -13.851], [0.981, 4.318, -13.826], [-1.686, 4.702, -13.829], [-4.014, 7.789, -13.797], [-1.303, 7.398, -13.765], [1.36, 7.02, -13.774], [-3.262, 3.559, -11.773], [-5.643, 6.554, -11.746], [-0.856, 0.491, -11.756], [-2.439, 9.059, -11.703], [-0.148, 5.763, -11.616], [-5.956, 3.969, -11.065], [-0.575, 2.984, -10.856], [2.526, 5.435, -10.824], [-2.733, 6.138, -10.799], [0.192, 8.861, -10.623], [-3.982, 7.696, -9.159], [-5.526, 5.432, -9.152], [-1.774, 9.543, -9.05], [-1.962, 2.01, -9.051], [-1.368, 5.74, -8.814], [1.302, 5.848, -8.795], [1.949, 7.779, -7.602], [-5.726, 3.72, -7.553], [-1.97, 3.851, -7.554], [-1.913, 7.656, -7.46], [1.847, 3.889, -7.445], [0.083, 7.736, -6.115], [-3.86, 3.861, -6.131], [-3.892, 7.715, -6.056], [0.01, -0.017, -6.178], [-0.099, 3.83, -6.102], [-3.854, 1.927, -4.769], [-3.854, 5.781, -4.769], [-3.854, 9.634, -4.769], [0.0, 1.927, -4.769], [0.0, 5.781, -4.769], [1.927, 5.781, -3.406], [-1.927, 1.927, -3.406], [-1.927, 5.781, -3.406], [-1.927, 9.634, -3.406], [-5.781, 5.781, -3.406], [1.927, 7.708, -2.044], [-1.927, 3.854, -2.044], [-1.927, 7.708, -2.044], [-5.781, 3.854, -2.044], [1.927, 3.854, -2.044], [-3.854, 7.708, -0.681], [0.0, 0.0, -0.681], [0.0, 3.854, -0.681], [0.0, 7.708, -0.681], [-3.854, 3.854, -0.681], [-3.854, 9.634, 0.681], [0.0, 1.927, 0.681], [0.0, 5.781, 0.681], [0.0, 9.634, 0.681], [-3.854, 5.781, 0.681], [-1.927, 5.781, 2.044], [-1.927, 9.634, 2.044], [-5.781, 5.781, 2.044], [1.927, 5.781, 2.044], [-1.927, 1.927, 2.044], [-1.927, 7.708, 3.406], [-5.781, 3.854, 3.406], [1.927, 3.854, 3.406], [1.927, 7.708, 3.406], [-1.927, 3.854, 3.406], [0.0, 3.854, 4.769], [0.0, 7.708, 4.769], [-3.854, 3.854, 4.769], [-3.854, 7.708, 4.769], [-3.854, 11.561, 4.769], [-0.031, 5.786, 6.14], [-0.04, 9.638, 6.088], [-3.809, 5.787, 6.13], [-3.882, 9.629, 6.147], [0.042, 1.912, 6.138], [-1.96, 1.894, 7.396], [-1.934, 9.634, 7.498], [-5.693, 5.784, 7.509], [1.872, 5.763, 7.517], [-1.925, 5.822, 7.571], [-1.913, 3.774, 8.787], [1.889, 7.737, 8.826], [1.909, 3.832, 8.915], [-5.706, 3.845, 8.92], [-1.938, 7.776, 8.952], [-0.022, 0.684, 10.0], [-0.077, 3.229, 10.134], [-3.688, 3.599, 10.274], [0.049, 7.638, 10.381], [-3.915, 8.502, 10.546], [-4.302, 5.9, 11.01], [1.866, 5.719, 11.819], [-4.037, 10.797, 11.902], [-3.472, 1.898, 12.098], [-0.412, 4.068, 12.348], [-2.705, 7.258, 12.457], [-5.655, 4.888, 12.708], [-0.143, 6.694, 13.132], [-0.579, 1.562, 13.163], [-3.021, 4.456, 13.272], [-2.022, 9.914, 13.288], [-5.409, 7.426, 13.326], [1.63, 7.921, 15.191], [-3.775, 8.732, 15.315], [1.222, 5.261, 15.356], [-1.858, 2.905, 15.372], [-7.242, 3.708, 15.367], [-1.057, 8.307, 15.378], [-1.482, 5.608, 15.389], [-4.507, 3.314, 15.432], [-4.142, 6.016, 15.44], [0.816, 2.544, 15.448], [-0.327, 4.092, 17.539], [-2.608, 7.181, 17.526], [2.763, 6.41, 17.477], [-3.363, 1.747, 17.511], [-5.706, 4.853, 17.542], [0.091, 6.783, 18.191], [-2.234, 9.863, 18.165], [-0.697, 1.369, 18.195], [-3.007, 4.47, 18.212], [-5.318, 7.572, 18.168], [-1.458, 5.639, 19.936], [-3.778, 8.722, 19.912], [1.616, 7.94, 19.954], [-4.558, 3.306, 19.921], [0.85, 2.556, 19.913], [-1.094, 8.324, 20.612], [-7.247, 3.686, 20.599], [-1.849, 2.93, 20.573], [-4.172, 6.029, 20.576], [1.25, 5.264, 20.611]]}, "structure_relaxed_in_r2scan": {"lattice_angstrom": [[3.854, 7.707, 0.0], [-7.707, 3.854, 0.0], [4.121, -0.999, 36.624]], "species": ["Ge", "Ge", "Ge", "Ge", "Ge", "Ge", "Ge", "Ge", "Ge", "Ge", "Hf", "Hf", "Hf", "Hf", "Hf", "P", "P", "P", "P", "P", "Hf", "Ga", "Ga", "Ga", "Ga", "Ga", "P", "P", "P", "P", "P", "Ga", "Ga", "Ga", "Ga", "Ga", "P", "P", "P", "P", "P", "Ga", "Ga", "Ga", "Ga", "Ga", "P", "P", "P", "P", "P", "Ga", "Ga", "Ga", "Ga", "Ga", "P", "P", "P", "P", "P", "Ga", "Ga", "Ga", "Ga", "Ga", "P", "P", "P", "P", "P", "Ga", "Ga", "Ga", "Ga", "Ga", "P", "P", "P", "P", "P", "Ga", "Ga", "Ga", "Ga", "Ga", "P", "P", "P", "P", "P", "Ga", "Ga", "Ga", "Ga", "Hf", "Ga", "P", "P", "P", "P", "P", "P", "Hf", "Hf", "Hf", "Hf", "Hf", "Ge", "Ge", "Ge", "Ge", "Ge", "Ge", "Ge", "Ge", "Ge", "Ge", "Hf", "Hf", "Hf", "Hf", "Hf", "Ge", "Ge", "Ge", "Ge", "Ge", "Ge", "Ge", "Ge", "Ge", "Ge", "Hf", "Hf", "Hf", "Hf", "Hf"], "cartesian_positions_angstrom": [[0.57, 1.618, -13.919], [-4.417, 5.111, -13.874], [-3.656, 10.476, -13.87], [-4.802, 2.404, -13.875], [-2.123, 2.004, -13.863], [0.956, 4.31, -13.852], [-1.692, 4.693, -13.853], [-4.028, 7.79, -13.801], [-1.311, 7.406, -13.783], [1.331, 7.013, -13.79], [-3.276, 3.562, -11.799], [-5.684, 6.553, -11.778], [-0.885, 0.512, -11.796], [-2.46, 9.076, -11.717], [-0.171, 5.737, -11.674], [-6.0, 3.994, -11.047], [-0.609, 2.982, -10.871], [2.501, 5.414, -10.826], [-2.719, 6.15, -10.814], [0.165, 8.913, -10.605], [-3.99, 7.662, -9.125], [-5.437, 5.381, -9.142], [-1.804, 9.531, -9.047], [-1.952, 2.024, -9.039], [-1.371, 5.756, -8.825], [1.317, 5.844, -8.797], [1.952, 7.792, -7.6], [-5.713, 3.7, -7.546], [-1.953, 3.859, -7.541], [-1.916, 7.652, -7.445], [1.852, 3.909, -7.439], [0.093, 7.739, -6.117], [-3.848, 3.856, -6.135], [-3.888, 7.715, -6.056], [0.009, -0.017, -6.189], [-0.087, 3.826, -6.104], [-3.854, 1.927, -4.769], [-3.854, 5.781, -4.769], [-3.854, 9.634, -4.769], [0.0, 1.927, -4.769], [0.0, 5.781, -4.769], [1.927, 5.781, -3.406], [-1.927, 1.927, -3.406], [-1.927, 5.781, -3.406], [-1.927, 9.634, -3.406], [-5.781, 5.781, -3.406], [1.927, 7.708, -2.044], [-1.927, 3.854, -2.044], [-1.927, 7.708, -2.044], [-5.781, 3.854, -2.044], [1.927, 3.854, -2.044], [-3.854, 7.708, -0.681], [0.0, 0.0, -0.681], [0.0, 3.854, -0.681], [0.0, 7.708, -0.681], [-3.854, 3.854, -0.681], [-3.854, 9.634, 0.681], [0.0, 1.927, 0.681], [0.0, 5.781, 0.681], [0.0, 9.634, 0.681], [-3.854, 5.781, 0.681], [-1.927, 5.781, 2.044], [-1.927, 9.634, 2.044], [-5.781, 5.781, 2.044], [1.927, 5.781, 2.044], [-1.927, 1.927, 2.044], [-1.927, 7.708, 3.406], [-5.781, 3.854, 3.406], [1.927, 3.854, 3.406], [1.927, 7.708, 3.406], [-1.927, 3.854, 3.406], [0.0, 3.854, 4.769], [0.0, 7.708, 4.769], [-3.854, 3.854, 4.769], [-3.854, 7.708, 4.769], [-3.854, 11.561, 4.769], [-0.036, 5.788, 6.131], [-0.037, 9.637, 6.081], [-3.816, 5.788, 6.12], [-3.888, 9.634, 6.138], [0.037, 1.912, 6.134], [-1.967, 1.888, 7.403], [-1.938, 9.636, 7.486], [-5.697, 5.789, 7.509], [1.866, 5.772, 7.513], [-1.936, 5.815, 7.559], [-1.921, 3.773, 8.786], [1.866, 7.735, 8.838], [1.891, 3.846, 8.89], [-5.711, 3.839, 8.895], [-1.955, 7.778, 8.928], [-0.018, 0.675, 9.995], [-0.073, 3.226, 10.129], [-3.705, 3.57, 10.273], [-0.008, 7.587, 10.376], [-3.934, 8.451, 10.509], [-4.273, 5.875, 10.999], [1.882, 5.698, 11.801], [-4.017, 10.777, 11.87], [-3.445, 1.921, 12.145], [-0.404, 4.036, 12.347], [-2.665, 7.232, 12.432], [-5.653, 4.891, 12.693], [-0.111, 6.719, 13.12], [-0.595, 1.542, 13.198], [-3.01, 4.467, 13.281], [-2.027, 9.923, 13.282], [-5.404, 7.403, 13.324], [1.628, 7.928, 15.252], [-3.754, 8.735, 15.329], [1.233, 5.25, 15.35], [-1.838, 2.919, 15.38], [-7.225, 3.708, 15.372], [-1.049, 8.319, 15.382], [-1.455, 5.621, 15.387], [-4.509, 3.333, 15.442], [-4.13, 6.022, 15.43], [0.817, 2.542, 15.454], [-0.307, 4.099, 17.542], [-2.606, 7.185, 17.516], [2.774, 6.406, 17.491], [-3.366, 1.757, 17.521], [-5.691, 4.857, 17.547], [0.09, 6.785, 18.175], [-2.231, 9.868, 18.152], [-0.68, 1.384, 18.169], [-2.999, 4.473, 18.183], [-5.308, 7.57, 18.159], [-1.45, 5.635, 19.959], [-3.769, 8.723, 19.949], [1.629, 7.942, 19.963], [-4.549, 3.308, 19.948], [0.855, 2.559, 19.963], [-1.081, 8.322, 20.648], [-7.241, 3.696, 20.638], [-1.843, 2.928, 20.613], [-4.16, 6.024, 20.6], [1.257, 5.271, 20.66]]}}, {"contact_face": "(110)", "contact_strains_percent": [2.8, -0.6], "area_angstrom2": 59.4, "formula": "Ga32Ge24Hf19P36", "electron_barrier_eV": 0.67, "hole_barrier_eV": 1.56, "interface_energy_J_per_m2": 0.47, "rough_electron_barriers_at_the_semiconductors_upper_and_lower_faces_from_the_field_in_its_middle_eV": [0.46, 0.88], "k_mesh": [4, 4, 1], "largest_force_eV_per_angstrom": 0.097, "relaxation_settled": true, "thickest_mixed_layer_angstrom": 0.4, "contact_atoms": 43, "contact_atoms_over_3.6_angstrom_from_the_semiconductors": 28, "structure_from_the_learned_potential": {"lattice_angstrom": [[7.707, 0.0, 0.0], [0.0, 7.707, 0.0], [0.0, -2.596, 36.812]], "species": ["Ge", "Ge", "Ge", "Ge", "Ge", "Ge", "Ge", "Ge", "Hf", "Hf", "Hf", "Hf", "P", "P", "P", "P", "Hf", "Ga", "Ga", "Ga", "Ga", "P", "P", "P", "P", "Ga", "Ga", "Ga", "Ga", "P", "P", "P", "P", "Ga", "Ga", "Ga", "Ga", "P", "P", "P", "P", "Ga", "Ga", "Ga", "Ga", "P", "P", "P", "P", "Ga", "Ga", "Ga", "Ga", "P", "P", "P", "P", "Ga", "Ga", "Ga", "Ga", "P", "P", "P", "P", "Ga", "Ga", "Ga", "Ga", "P", "P", "P", "P", "Ga", "Ga", "Ga", "Ga", "P", "P", "P", "P", "Hf", "Hf", "Hf", "Hf", "Hf", "Hf", "Ge", "Ge", "Ge", "Ge", "Ge", "Ge", "Ge", "Ge", "Hf", "Hf", "Hf", "Hf", "Ge", "Ge", "Ge", "Ge", "Ge", "Ge", "Ge", "Ge", "Hf", "Hf", "Hf", "Hf"], "cartesian_positions_angstrom": [[1.966, 0.327, -14.741], [5.76, 0.328, -14.74], [3.861, 5.397, -14.151], [0.007, 5.394, -14.109], [1.936, 3.664, -13.802], [5.785, 3.662, -13.799], [0.015, 0.728, -13.108], [3.867, 0.78, -12.945], [1.992, 6.398, -12.405], [5.733, 6.399, -12.403], [0.01, 3.35, -11.945], [3.859, 3.363, -11.906], [2.033, 1.854, -10.913], [5.686, 1.844, -10.922], [-0.005, 5.545, -10.5], [3.857, 5.534, -10.471], [0.011, 0.455, -10.483], [1.991, 5.8, -8.969], [5.718, 5.791, -8.963], [1.372, 2.008, -8.623], [6.336, 2.0, -8.631], [1.924, -0.009, -7.517], [5.788, -0.012, -7.52], [1.91, 3.936, -7.492], [5.799, 3.926, -7.492], [3.855, 3.854, -6.131], [3.856, -0.003, -6.128], [0.002, 3.894, -6.094], [0.002, -0.037, -6.112], [3.854, 5.781, -4.769], [3.854, 1.927, -4.769], [0.0, 5.781, -4.769], [0.0, 1.927, -4.769], [5.781, 1.927, -3.406], [5.781, 5.781, -3.406], [1.927, 1.927, -3.406], [1.927, 5.781, -3.406], [5.781, 3.854, -2.044], [5.781, 0.0, -2.044], [1.927, 3.854, -2.044], [1.927, 0.0, -2.044], [0.0, 0.0, -0.681], [0.0, 3.854, -0.681], [3.854, 0.0, -0.681], [3.854, 3.854, -0.681], [0.0, 1.927, 0.681], [0.0, 5.781, 0.681], [3.854, 1.927, 0.681], [3.854, 5.781, 0.681], [1.927, 5.781, 2.044], [1.927, 1.927, 2.044], [5.781, 5.781, 2.044], [5.781, 1.927, 2.044], [1.927, 0.0, 3.406], [1.927, 3.854, 3.406], [5.781, 0.0, 3.406], [5.781, 3.854, 3.406], [3.854, 3.854, 4.769], [3.854, 0.0, 4.769], [7.708, 3.854, 4.769], [7.708, 0.0, 4.769], [3.852, 5.785, 6.156], [3.853, 1.921, 6.141], [7.706, 5.785, 6.156], [7.707, 1.921, 6.141], [5.781, 1.856, 7.474], [1.927, 1.856, 7.474], [1.926, 5.851, 7.499], [5.78, 5.851, 7.499], [5.781, 3.837, 8.798], [1.927, 3.837, 8.798], [5.781, 0.013, 8.931], [1.928, 0.013, 8.931], [3.856, 3.838, 10.119], [0.002, 3.839, 10.119], [3.855, 0.049, 10.304], [0.001, 0.05, 10.304], [0.008, 5.788, 11.67], [3.862, 5.787, 11.67], [0.006, 1.96, 11.811], [3.86, 1.959, 11.812], [5.787, 4.02, 12.186], [1.933, 4.02, 12.186], [1.934, 1.092, 13.509], [5.788, 1.092, 13.509], [3.86, 5.707, 14.29], [0.007, 5.707, 14.29], [5.789, 3.6, 14.725], [1.938, 3.6, 14.725], [3.86, 0.916, 15.382], [0.006, 0.917, 15.383], [1.934, 6.881, 15.8], [5.788, 6.881, 15.8], [0.011, 4.04, 16.505], [3.865, 4.042, 16.51], [5.783, 1.965, 17.1], [1.933, 1.965, 17.1], [3.86, 6.618, 17.813], [0.006, 6.616, 17.815], [5.794, 4.536, 18.353], [1.931, 4.537, 18.353], [3.86, 1.71, 19.084], [0.006, 1.707, 19.076], [5.787, 0.006, 19.477], [1.933, 0.006, 19.477], [3.866, 4.976, 20.125], [0.012, 4.986, 20.154], [5.798, 2.914, 20.678], [1.924, 2.914, 20.677], [3.859, 7.515, 21.454], [0.005, 7.517, 21.459]]}, "structure_relaxed_in_r2scan": {"lattice_angstrom": [[7.707, 0.0, 0.0], [0.0, 7.707, 0.0], [0.003, -2.637, 36.864]], "species": ["Ge", "Ge", "Ge", "Ge", "Ge", "Ge", "Ge", "Ge", "Hf", "Hf", "Hf", "Hf", "P", "P", "P", "P", "Hf", "Ga", "Ga", "Ga", "Ga", "P", "P", "P", "P", "Ga", "Ga", "Ga", "Ga", "P", "P", "P", "P", "Ga", "Ga", "Ga", "Ga", "P", "P", "P", "P", "Ga", "Ga", "Ga", "Ga", "P", "P", "P", "P", "Ga", "Ga", "Ga", "Ga", "P", "P", "P", "P", "Ga", "Ga", "Ga", "Ga", "P", "P", "P", "P", "Ga", "Ga", "Ga", "Ga", "P", "P", "P", "P", "Ga", "Ga", "Ga", "Ga", "P", "P", "P", "P", "Hf", "Hf", "Hf", "Hf", "Hf", "Hf", "Ge", "Ge", "Ge", "Ge", "Ge", "Ge", "Ge", "Ge", "Hf", "Hf", "Hf", "Hf", "Ge", "Ge", "Ge", "Ge", "Ge", "Ge", "Ge", "Ge", "Hf", "Hf", "Hf", "Hf"], "cartesian_positions_angstrom": [[1.967, 0.332, -14.777], [5.752, 0.331, -14.775], [3.86, 5.362, -14.201], [0.006, 5.391, -14.173], [1.929, 3.624, -13.791], [5.79, 3.624, -13.792], [0.007, 0.708, -13.146], [3.86, 0.767, -13.027], [2.001, 6.39, -12.477], [5.719, 6.389, -12.477], [0.005, 3.343, -11.942], [3.858, 3.349, -11.876], [2.022, 1.875, -10.889], [5.694, 1.873, -10.891], [0.0, 5.554, -10.506], [3.856, 5.546, -10.499], [0.005, 0.494, -10.52], [1.973, 5.802, -9.016], [5.736, 5.799, -9.014], [1.353, 2.002, -8.609], [6.355, 2.001, -8.61], [1.919, -0.02, -7.518], [5.79, -0.021, -7.518], [1.909, 3.942, -7.498], [5.799, 3.94, -7.498], [3.854, 3.851, -6.156], [3.855, -0.006, -6.152], [0.0, 3.901, -6.118], [0.001, -0.045, -6.135], [3.854, 5.781, -4.769], [3.854, 1.927, -4.769], [0.0, 5.781, -4.769], [0.0, 1.927, -4.769], [5.781, 1.927, -3.406], [5.781, 5.781, -3.406], [1.927, 1.927, -3.406], [1.927, 5.781, -3.406], [5.781, 3.854, -2.044], [5.781, 0.0, -2.044], [1.927, 3.854, -2.044], [1.927, 0.0, -2.044], [0.0, 0.0, -0.681], [0.0, 3.854, -0.681], [3.854, 0.0, -0.681], [3.854, 3.854, -0.681], [0.0, 1.927, 0.681], [0.0, 5.781, 0.681], [3.854, 1.927, 0.681], [3.854, 5.781, 0.681], [1.927, 5.781, 2.044], [1.927, 1.927, 2.044], [5.781, 5.781, 2.044], [5.781, 1.927, 2.044], [1.927, 0.0, 3.406], [1.927, 3.854, 3.406], [5.781, 0.0, 3.406], [5.781, 3.854, 3.406], [3.854, 3.854, 4.769], [3.854, 0.0, 4.769], [7.708, 3.854, 4.769], [7.708, 0.0, 4.769], [3.856, 5.787, 6.142], [3.855, 1.931, 6.13], [7.709, 5.788, 6.142], [7.709, 1.931, 6.13], [5.782, 1.891, 7.488], [1.929, 1.891, 7.488], [1.929, 5.853, 7.507], [5.782, 5.853, 7.507], [5.784, 3.864, 8.814], [1.93, 3.864, 8.814], [5.783, 0.036, 8.908], [1.931, 0.036, 8.908], [3.858, 3.918, 10.144], [0.005, 3.916, 10.144], [3.857, 0.053, 10.305], [0.004, 0.051, 10.302], [0.004, 5.85, 11.746], [3.858, 5.848, 11.747], [0.007, 1.928, 11.862], [3.861, 1.94, 11.865], [5.788, 4.006, 12.164], [1.931, 4.006, 12.164], [1.935, 1.078, 13.503], [5.788, 1.078, 13.503], [3.862, 5.672, 14.306], [0.009, 5.667, 14.306], [5.786, 3.563, 14.726], [1.939, 3.563, 14.726], [3.862, 0.861, 15.408], [0.008, 0.861, 15.402], [1.936, 6.811, 15.836], [5.789, 6.811, 15.835], [0.009, 4.031, 16.485], [3.862, 4.03, 16.483], [5.79, 1.935, 17.072], [1.935, 1.935, 17.072], [3.864, 6.59, 17.832], [0.009, 6.596, 17.836], [5.791, 4.507, 18.377], [1.933, 4.507, 18.376], [3.863, 1.719, 19.068], [0.009, 1.725, 19.061], [5.792, 0.001, 19.482], [1.934, 0.001, 19.481], [3.862, 4.94, 20.125], [0.008, 4.946, 20.156], [5.792, 2.864, 20.69], [1.933, 2.864, 20.69], [3.864, 7.477, 21.463], [0.01, 7.473, 21.465]]}}], "notes_on_the_results": {"notes": ["in cells 1, 2 and 3 the two interfaces together are rich in the semiconductor's anions, as the search could choose among a face's endings and add atoms; a real contact with fewer to draw on could have another barrier", "in 1 of its 3 cells the two crystals have mixed, so the interface isn't abrupt: the barrier there is that of the mixed layer found, and not of the contact's own crystal and face, and the interface energy includes the heat of that reaction, as far as this thin cell and short search let it go", "the search could add or remove atoms at the chemical potentials given, as if from a reservoir, and the interface energy includes what that gained; had the two crystals been their only source, with pure elements left over, the same cells would give 1.23 J/m², or less if those elements reacted in turn"]}, "run_times": ["structure search with the learned potential PET-MAD, 3 runs (111 to 138 atoms): 605 to 726 s each on 16 vCPUs (AMD EPYC).", "r²SCAN relaxation in our DFT code, 3 runs (111 to 138 atoms): 82 to 163 s each on 16 vCPUs (AMD EPYC).", "r²SCAN single point in our DFT code (120 atoms): 615 s on 16 vCPUs (AMD EPYC).", "r²SCAN single point in our DFT code, 2 runs (111 to 138 atoms): 210 to 238 s each on 16 vCPUs (AMD EPYC)."]}